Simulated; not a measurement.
{"fragment": "CH2", "formula": "CH2", "face": "β-Mo₂N(001)", "about": "Part of a network of reactions for the thermal atomic layer deposition of Mo2N on itself. The slab was cut from the crystal at rev-vdW-DF2's lattice (a = 4.244, c = 7.987 Å), and is 10.3 Å thick, with its lowest 67% of atoms held and Mo and N outermost. In rev-vdW-DF2 it had the lowest surface energy of 12 endings with the film's own formula, of 8 low-index faces that aren't polar, each in its smallest cell. In rev-vdW-DF2's tests of this slab with Cl, CO and an adatom, a finer k-mesh than the energies' moved an energy of adsorption by up to 0.03 eV (1.3%), a wider cell (where the site was the same) by 0.01 eV (0.4%), and more held layers by 0.01 eV (0.6%), where the percentages are of those energies' mean size. In rev-vdW-DF2 3.5% of the bulk crystal's phonon modes are imaginary, down to 125i cm⁻¹, so it may distort, though this slab didn't. By that functional's static energies this ending would take up more N wherever the film is stable, so a lone fragment here binds to a face that would probably be partly covered. Vibrations are taken on a rigid slab, so by the reduced mass the stretch of a bond to one of its N, other than H's, can be a quarter or more too low. The film is taken to be this form of the crystal, though it may grow in another, or be amorphous.", "method": "Plane-wave PAW DFT. rev-vdW-DF2 made the structures and vibrations, from starts that learned potentials proposed, and r²SCAN+rVV10, optB88-vdW and RPBE are single points on those structures. optB88-vdW is close kin to rev-vdW-DF2, so their agreement shows little, and RPBE has no dispersion, so it binds large fragments too weakly. A star marks what is adsorbed. Each fragment is alone in its cell on a clean face, where a film that grows is crowded and rough. Energies are electronic, with no zero-point energy unless they say so. The slab is Mo72N36, with its lowest 72 atoms held, in a cell of 1.08 nm² by 25 Å, with a dipole correction. Its k-mesh is 2×2 shifted for structures and 3×3 shifted for energies, which are extrapolated from a Gaussian smearing of 0.2 eV. Each energy had a search for lower electronic states. rev-vdW-DF2's also tested for a magnet, and the other methods have spin only where it found one. Free molecules and solids were relaxed in rev-vdW-DF2 too, in cells and meshes of their own, and each method has one cutoff for them and the slab. Atoms count as bonded within 1.22 times the sum of their covalent radii plus 0.1 Å, and hollows of different stacking aren't told apart. Wavenumbers are with the slab held still, so by the reduced mass the stretch of a bond to one of its atoms is too low, by up to about half where that atom is much the lighter.", "search": "The learned potential PET-MAD relaxed 32 starts, which were made by docking it at random sites. It then tried 16 changes to the lowest. Another learned potential relaxed 96 more starts. DFT relaxed 3 of the proposed structures.", "known_errors": ["Against 9 binding energies of H, O and small molecules on Ru, Rh and Ir, derived from measurements, the mean absolute error was 0.33 eV (29% of the mean size) in rev-vdW-DF2, 0.49 (43%) in r²SCAN+rVV10, 0.33 (29%) in optB88-vdW and 0.29 (25%) in RPBE. In rev-vdW-DF2, all of them were too strong. RPBE's error is mostly that of NH₃ and two alkanes, which it binds too weakly or not at all. In rev-vdW-DF2, 7 differences between them of over 0.2 eV (0.61 on average) were 25% off, and 100% had the right sign. So rev-vdW-DF2 missed our pass mark (0.2 eV and 25%, with differences under 50% off and 85% right in sign). Trends between faces are barely tested. No measured case had a halogen, a precursor or a large ligand, or was on Mo or a compound.", "A random 75 early fragments were searched again, about three times as hard and from another seed. In rev-vdW-DF2 that found a state over 0.1 eV lower (3% of a mean formation energy) in 6 of them, by at most 0.8 eV. The larger ones among them had had about 50 to 65 starts on PET-MAD, where later ones have 112."], "formation_energy_eV": {"reaction": "CH4(g) → CH2* + H2(g)", "rev-vdW-DF2": 0.44, "r²SCAN+rVV10": 0.49, "optB88-vdW": 0.51, "RPBE": 1.02, "range": "0.58 eV, 94% of their mean size (0.07 eV without RPBE)", "signs": "agree"}, "in_rev-vdW-DF2": {"bonded": "C to 4 Mo; H to 1 Mo", "bonds_to_the_slab_Å": {"C1–Mo(s)": [2.27, 2.29, 2.29, 2.53], "H3–Mo(s)": [1.98]}, "own_bonds_Å": {"C1–H2": 1.11, "C1–H3": 1.2}, "bader_charge_e": -0.83, "bader_charges_e": {"C1": -0.81, "H2": 0.03, "H3": -0.06}, "work_function_eV": {"clean": 4.15, "with_it": 4.06}, "d_band_centre_of_the_bonded_atoms_when_clean_eV": -0.3, "largest_move_of_a_slab_atom_Å": 0.18, "wavenumbers_cm-1": "265 347 399 464 560 739 1443 2001 2825", "poses_and_their_eV_above_it_on_the_structures_mesh": [["C to 4 Mo; H to 1 Mo", 0.0], ["C to 2 Mo and 1 N; H to 1 Mo", 1.34]], "structure_Å": "C1 0.00 0.00 0.94; H2 -0.42 -0.41 1.89; H3 0.76 0.75 1.49; Mo(s) 1.34 1.34 -0.31; Mo(s) -1.56 -1.55 -0.32; Mo(s) 1.27 -1.49 -0.24; Mo(s) -1.48 1.28 -0.24"}, "run_times": ["a search for a fragment's poses with the learned potential PET-MAD (111 atoms): 170 s on 16 vCPUs (AMD EPYC).", "relaxations with a learned potential, and not DFT (111 atoms): 10 s on one shared H100.", "rev-vdW-DF2 relaxation of a slab, 4 runs (108 to 111 atoms): 56 to 364 s each on 16 vCPUs (AMD EPYC, Intel Xeon).", "rev-vdW-DF2 single point on a slab, with a search for lower electronic states, 3 runs (108 to 111 atoms): 35 to 1,311 s each on 16 vCPUs (AMD EPYC, Intel Xeon).", "r²SCAN+rVV10 single point on a slab, with a search for lower electronic states, 2 runs (108 to 111 atoms): 332 to 341 s each on 16 vCPUs (Intel Xeon).", "optB88-vdW single point on a slab, with a search for lower electronic states, 2 runs (108 to 111 atoms): 119 to 247 s each on 16 vCPUs (Intel Xeon).", "RPBE single point on a slab, with a search for lower electronic states, 2 runs (108 to 111 atoms): 83 to 180 s each on 16 vCPUs (AMD EPYC, Intel Xeon).", "rev-vdW-DF2 force constants of an adsorbate by finite differences in the DFT code (111 atoms): 412 s on 16 vCPUs (AMD EPYC)."]}